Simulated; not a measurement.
{"formula": "CsTbGeBr6", "space_group": "P312", "property": "refractive index and optical absorption", "method": {"name": "r²SCAN+rVV10 by independent particles, moved to HSE06's gap, without excitons, local fields, phonons or spin–orbit coupling", "program": "our DFT code", "known_error": "We have no test with 4f electrons held in the core, and in our tests on 54 other crystals with direct gaps over 1.2 eV, it missed the refractive index measured below the gap by 3% on average."}, "notes": ["The 4f electrons of Tb are held in the core, so every transition from or to them is missing, and the real crystal can absorb light below these onsets.", "The onsets rest on HSE06's gap, which is too narrow in such halides, and leave out excitons, which lower a real edge and so take back part of that error. In our tests on five, that gap lay from 1.5 eV under the measured edge of absorption to 0.3 above it.", "Coordinates of k are in the reciprocal axes of the conventional cell.", "The remaining notes are on the crystal's structure and ground state.", "Tb is calculated as trivalent, with its 4f electrons held in the core, so their moment and levels are left out. Its PAW file is pslibrary's, regenerated with an added f projector that was set by agreement with VASP.", "The gap in r²SCAN+rVV10 is usually too narrow, but the 4f levels that are left out, above all Pr's and Tb's, can really lie inside a wide gap, and make the real one narrower still."], "values": {"refractive_index_at_long_wavelengths": 1.88, "electronic_permittivity": 3.52, "refractive_index_at_589_nm": 1.94, "refractive_index_at_589_nm_by_polarisation": {"across c": 1.96, "along c": 1.91}, "birefringence_at_long_wavelengths": 0.035, "birefringence_at_589_nm": 0.048, "abbe_number": 18, "onset_of_direct_absorption_at_1_per_μm_eV": 4.44, "onset_above_band_gap_eV": 0.02, "onset_of_direct_absorption_at_10_per_μm_eV": 4.49, "direct_absorption_at_589_nm_per_μm": 0, "efficiency_of_an_ideal_solar_cell_0.5_μm_thick_by_direct_absorption_percent": 0.0}, "structure": {"cell": {"a": 7.239, "c": 7.882}, "sites": [["Cs", "1a", 0, 0, 0], ["Tb", "1d", "1/3", "2/3", 0.5], ["Ge", "1f", "2/3", "1/3", 0.5], ["Br", "6l", -0.0006, 0.3723, 0.2944]], "relaxed_in": "r²SCAN+rVV10", "starting_structure": "a calculated one from the Alexandria database"}, "ground_state": {"method": "r²SCAN+rVV10", "program": "our DFT code", "energy_above_hull_meV_per_atom": 50, "magnetic_order_without_4f_moments": "none"}, "notes_on_the_results": {"notes": ["Every transition is moved up by 0.59 eV, which makes the least direct gap 4.44 eV, as in HSE06. That is also its band gap, to within 0.02 eV.", "The transition across r²SCAN+rVV10's least direct gap, at a point near k = (0.67, −0.33, 0.28), is allowed: its Kane energy 2|p|²/m is 2.02 eV, as a mean over polarisations (3.0 across c and 0.00 along c).", "Some polarisation reaches 1 per μm at 4.44 eV, and at 4.59 eV all of them do, a spread of 0.14 eV. By axis, it is first reached at 4.44 eV across c and 4.59 eV along c.", "Up to 11 eV, the mean ε₂, smoothed by 0.1 eV, has peaks of 6.3 at 4.7 eV, 6.0 at 6.5 eV and 3.2 at 8.1 eV."]}, "run_times": {"this_property": ["Our DFT code, HSE06 single point with band energies (9 atoms, 3×3×3 k-mesh, bands at 6 k-points): 1.9 min on 16 vCPUs (Intel Xeon).", "Our DFT code, r²SCAN+rVV10 single point with independent-particle optics (9 atoms, 4×4×4 k-mesh, 103 bands, k·p interpolation between the k-points): 69 s on 4 vCPUs (Intel Xeon).", "Our DFT code, r²SCAN+rVV10 single point with independent-particle optics (9 atoms, 4×4×4 k-mesh, 1 k-point for the optics, 33 empty bands): 38 s on 4 vCPUs (Intel Xeon).", "Together these used 38 vCPU-minutes."]}}